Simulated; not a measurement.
{"formula": "LiTlMgF6", "space_group": "P4_2nm", "property": "orbital make-up of the electronic states", "method": {"name": "r²SCAN, with Löwdin's projections of the states", "program": "our DFT code", "known_error": "In our tests on 61 crystals, our DFT code and VASP agreed within 0.05 eV on a centre and 1 point on a share nine times in ten, but another choice of orbitals often changes a share by 10 to 60% of itself, and typically moves a centre by 0.1 eV, or by 0.3 for an early metal's d and 0.7 for a metal's p."}, "notes": ["Our DFT code projects the states on free atoms' orbitals, made orthogonal by Löwdin's method, and our own script averages over energy, so counts and shares are approximate.", "A shell's centre is the mean energy of the middle 80% of its filled states, over all its element's atoms, and its marks are the means around their 10% and 90% points. Its count includes its share of the bonds, so a formally empty shell has one too.", "What a shell has below the lowest energy that is counted, as in the 2s bands of N, O and F, is left out, so its count can be short.", "Energies are from the valence-band top, and states are counted down to −12 eV, or −17 for Tl 6s. A shell may have gaps between its marks, so its centre is a mean and needn't be a level. Weight in a distant band can pull a mark far out, and the centre too.", "The shares of the highest filled and the lowest empty state are means over any states that are degenerate with them. Those within 0.3 eV can differ, since a flatter band nearby can outweigh that state.", "The rest of the states lies in shells that aren't named, such as most elements' outer s, or in no orbital, as between the atoms. Most metals' empty p shells aren't projected on, so their neighbours' counts and shares take in part of that weight.", "These states are calculated without spin–orbit coupling, which would split Tl 6p.", "The remaining notes are on the crystal's structure and ground state.", "The gap of a halide in r²SCAN is typically 25 to 35% too narrow, by our tests."], "structure": {"cell": {"a": 4.806, "c": 9.547}, "sites": [["Li", "2a", 0, 0, 0], ["Tl", "2a", 0, 0, 0.3331], ["Mg", "2a", 0, 0, 0.6675], ["F", "4c", 0.1827, 0.1827, 0.8296], ["F", "4c", 0.1985, 0.1985, 0.5126], ["F", "4c", 0.207, 0.207, 0.16]], "relaxed_in": "r²SCAN", "starting_structure": "a calculated one from the Alexandria database"}, "values": {"filled_shells": {"Tl 6s": {"electrons_per_atom": 0.6, "centre_eV": -4.53, "lower_mark_eV": -4.7, "upper_mark_eV": -3.8}, "Tl 6p": {"electrons_per_atom": 0.5, "centre_eV": -2.4, "lower_mark_eV": -3.1, "upper_mark_eV": -1.4}, "F 2p": {"electrons_per_atom": 5.7, "centre_eV": -1.43, "lower_mark_eV": -3.2, "upper_mark_eV": -0.4}}, "shares_within_0.3_eV_of_the_valence_band_top_percent": {"F 2p": 93, "the rest": 7}, "shares_within_0.3_eV_of_the_conduction_band_bottom_percent": {"Tl 6s": 46, "F 2p": 25, "Tl 6p": 1, "the rest": 28}, "shares_of_the_highest_filled_state_percent": {"F 2p": 91, "the rest": 9}, "shares_of_the_lowest_empty_state_percent": {"Tl 6s": 44, "F 2p": 23, "the rest": 33}}, "ground_state": {"method": "r²SCAN", "program": "our DFT code", "energy_above_hull_meV_per_atom": 31, "magnetic_order": "none"}, "run_times": {"this_property": ["Our DFT code, r²SCAN single point with density of states (18 atoms, 75 k-points, 864-point k-mesh for the density of states): 40 s on 16 vCPUs (Intel Xeon)."]}}